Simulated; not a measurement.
{"formula": "BaBiTe2F", "space_group": "P4/nmm", "property": "refractive index and optical absorption", "method": {"name": "r²SCAN+rVV10 by independent particles, moved to HSE06's gap, without excitons, local fields, phonons or spin–orbit coupling", "program": "dft", "known_error": "In our test on PbTe, whose gap spin–orbit coupling nearly closes, this method falsely made it a solar cell of 28% efficiency."}, "notes": ["If p, d or f levels of Bi and Te form a band edge, spin–orbit coupling mixes them, which can brighten a weak or forbidden transition, though not one that parity forbids.", "The onsets share the error of HSE06's gap. In our tests on 56 compounds of Tl, Pb or Bi, HSE06 without spin–orbit coupling missed the measured gap by 0.5 eV on average, and was usually too wide.", "Coordinates of k are in the reciprocal axes of the conventional cell.", "The remaining notes are on the crystal's structure and ground state.", "The ground state's two gaps alone don't show whether spin–orbit coupling has inverted the bands.", "Without spin–orbit coupling, the gap in r²SCAN+rVV10 of a compound of Pb, Bi or Po can be far wider than the real one, as it is in PbTe and Bi₂Te₃.", "With spin–orbit coupling a gap in r²SCAN+rVV10 is usually too narrow, unless the bands are inverted, so it needn't be nearer the real one than the gap without."], "caution": "Some of these results are doubtful; see the notes after them.", "structure": {"origin_choice": 2, "cell": {"a": 4.461, "c": 15.795}, "sites": [["Ba", "2c", 0.25, 0.25, 0.0919], ["Bi", "2c", 0.25, 0.25, 0.628], ["Te", "2c", 0.25, 0.25, 0.4026], ["Te", "2c", 0.25, 0.25, 0.8075], ["F", "2a", 0.75, 0.25, 0]], "relaxed_in": "r²SCAN+rVV10", "starting_structure": "a calculated one from the Alexandria database"}, "values": {"refractive_index_at_long_wavelengths": 4.31, "electronic_permittivity": 19.3, "refractive_index_at_589_nm": 2.15, "refractive_index_at_589_nm_by_polarisation": {"across c": 1.68, "along c": 3.09}, "birefringence_at_long_wavelengths": 1.717, "birefringence_at_589_nm": 1.412, "abbe_number": null, "onset_of_direct_absorption_at_1_per_μm_eV": 1.1, "onset_above_band_gap_eV": 0.17, "onset_of_direct_absorption_at_10_per_μm_eV": 1.14, "direct_absorption_at_589_nm_per_μm": 65, "efficiency_of_an_ideal_solar_cell_0.5_μm_thick_by_direct_absorption_percent": 25.7}, "ground_state": {"method": "r²SCAN+rVV10", "program": "dft", "energy_above_hull_meV_per_atom": 43, "magnetic_order": "none"}, "notes_on_the_results": {"notes": ["Spin–orbit coupling takes much of HSE06's gap, so this spectrum, which lacks it, may be far from the real one.", "Every transition is moved up by 0.20 eV, which makes the least direct gap 1.09 eV, as in HSE06. The band gap in HSE06 is 0.92 eV, and without phonons nothing is absorbed between the two.", "The transition across r²SCAN+rVV10's least direct gap, at a point near k = (0.46, 0.05, 0.12), is weak: its Kane energy 2|p|²/m is 0.11 eV, as a mean over polarisations (0.00 across c and 0.34 along c). The first transition at that point whose mean Kane energy is 1 eV or more lies 0.08 eV higher. But absorption is strong just above that gap, so the transition across the least direct gap doesn't describe the edge.", "The polarisations' onsets lie close together: their spread, from where one reaches 1 per μm to where all do, is 0.01 eV.", "Up to 8 eV, the mean ε₂, smoothed by 0.1 eV, has peaks of 49 at 1.6 eV, 12 at 3.7 eV, 5.2 at 5.5 eV and 5.4 at 6.3 eV.", "Light of 589 nm lies above the direct gap, so the index there is the real part of a complex one, which we haven't tested and which can change fast with the wavelength. The mean index doesn't rise from 656 nm to 486, where it is 2.69 and 1.84, so it has no Abbe number.", "The mean indices, the absorption, its onsets and the efficiency are from n and k averaged over the three principal polarisations, whose permittivities are the eigenvalues of the complex tensor. The electronic permittivity is the mean of those eigenvalues in the static limit, and so needn't be the mean index squared. At 589 nm the three polarisations have indices of 1.68, 1.68 and 3.09, and coefficients 4πk/λ of 94, 94 and 8.0 per μm. Where the polarisations differ much, a real film or powder can be far from their mean, depending on its grains' size and orientation. For the first and second polarisations, ε₁ is negative, and a flat face would reflect 75% of the light, so the coefficient says how fast light dies away inside the crystal, and not how much of a beam is absorbed. Strong transitions at lower photon energies push at least one polarisation's ε₁ near or below zero there. Local fields and those transitions' lifetimes would move and weaken that resonance, so the values at this wavelength are only rough.", "Sunlight (AM1.5G) offers 52.0 mA/cm² above the band gap of 0.92 eV, of which a film 500 nm thick on a mirror, with no reflection at its front, absorbs 44.3 by direct transitions. With only the radiative loss of a perfect absorber with that gap, a film's efficiency would be 25.7%.", "Spin–orbit coupling, which is left out, narrows the least direct gap by 0.64 eV, and may move the onsets by as much. A solar cell's efficiency could be far from this one.", "Spin–orbit coupling may invert these bands, which would make this spectrum's edge false."]}, "run_times": {"this_property": ["HSE06 single point with band energies (10 atoms, 50 k-points, bands at 7 k-points): 20 s on 16 vCPUs (AMD EPYC).", "r²SCAN+rVV10 single point with independent-particle optics (10 atoms, 128 k-points, 129 bands, k·p interpolation between the k-points): 52 s on 4 vCPUs (AMD EPYC).", "r²SCAN+rVV10 single point with independent-particle optics (10 atoms, 128 k-points, 1 k-point for the optics, 27 empty bands): 28 s on 4 vCPUs (AMD EPYC).", "Together these used 11 vCPU-minutes."]}}